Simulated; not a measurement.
{"material": "amorphous Y₄₁Si₂₂Lu₂₁Hf₁₆ oxide", "nominal_atomic_percent": {"Hf": 5.95, "Lu": 7.81, "O": 62.83, "Si": 8.18, "Y": 15.24}, "how_its_cells_were_made": "The learned potential PET-MAD-S 1.6 cooled 6 melts of about 100 atoms (starting temperature 3600 to 4200 K) at 80 to 250 K/ps, with its pressure corrected to DFT's, to 45% of their starting temperature, and then to 300 K in a few ps. VASP, in r²SCAN+rVV10 without spin, then relaxed each glass's atoms and volume at 0 K. Springs kept the hot anions from pairing. So fast a quench leaves more disorder than a real glass has, and the composition may really crystallise or unmix.", "cell": "Number 1 of 6. One cell's values scatter about the glass's.", "atoms_in_the_cell": {"Hf": 6, "Lu": 8, "O": 64, "Si": 8, "Y": 16}, "structure": {"method": "A learned potential's quench, last relaxed in r²SCAN+rVV10 by our DFT code.", "cubic_cell_side_angstrom": 11.021, "positions_angstrom": {"Hf": [[4.0, 10.13, 1.07], [0.94, 10.67, 0.04], [1.43, 1.73, 2.72], [4.68, 6.84, 10.54], [11.01, 9.98, 5.73], [1.53, 6.83, 5.98]], "Lu": [[9.22, 8.01, 8.11], [6.55, 3.47, 6.58], [1.45, 2.89, 10.65], [7.58, 8.37, 4.89], [9.49, 10.8, 2.48], [4.13, 1.42, 8.93], [4.28, 7.06, 2.92], [2.9, 1.04, 5.79]], "O": [[3.26, 11.0, 7.65], [6.15, 2.32, 8.61], [2.62, 6.0, 4.38], [7.98, 6.65, 9.48], [5.72, 10.48, 2.12], [0.73, 8.61, 4.29], [5.23, 5.68, 8.97], [2.37, 2.45, 7.61], [9.9, 6.38, 6.99], [5.07, 8.01, 4.84], [1.53, 11.0, 3.94], [4.77, 2.1, 5.54], [8.22, 10.46, 0.59], [2.3, 2.71, 4.27], [4.77, 0.3, 10.67], [10.28, 10.16, 9.96], [5.15, 2.16, 2.17], [4.91, 8.28, 1.0], [10.47, 7.1, 9.78], [6.5, 10.21, 5.1], [8.51, 6.38, 4.76], [1.11, 4.77, 9.9], [6.29, 10.87, 8.08], [2.06, 3.37, 1.64], [9.01, 4.88, 2.61], [10.79, 2.77, 3.22], [9.38, 9.08, 6.2], [8.84, 7.3, 0.87], [9.75, 4.05, 5.85], [7.14, 8.12, 7.23], [8.25, 0.91, 9.47], [7.94, 1.57, 6.79], [3.51, 3.19, 10.14], [5.33, 8.51, 9.34], [6.11, 5.29, 5.43], [8.63, 8.98, 3.1], [4.47, 4.33, 7.0], [9.35, 4.82, 10.65], [0.63, 0.6, 6.85], [3.25, 7.02, 6.93], [3.98, 10.54, 4.82], [2.93, 6.94, 9.5], [10.98, 6.03, 4.65], [7.85, 9.37, 9.24], [9.95, 0.17, 4.5], [5.86, 5.51, 0.5], [2.38, 9.36, 10.64], [0.51, 6.22, 1.87], [4.95, 9.13, 7.04], [8.04, 4.27, 7.93], [4.76, 4.93, 3.09], [1.24, 5.23, 7.06], [2.42, 0.45, 1.35], [8.18, 1.44, 2.57], [0.39, 9.7, 1.89], [1.08, 8.65, 6.98], [3.32, 6.1, 0.98], [7.32, 3.08, 0.4], [6.59, 7.2, 3.0], [10.96, 2.52, 8.71], [7.19, 2.98, 4.53], [1.63, 0.89, 9.55], [2.88, 8.94, 2.6], [0.01, 1.39, 0.95]], "Si": [[8.71, 10.48, 10.06], [7.25, 1.16, 8.17], [5.04, 9.52, 5.43], [9.17, 6.46, 10.55], [1.08, 1.56, 8.1], [9.69, 5.63, 5.58], [6.31, 9.22, 8.22], [1.48, 9.53, 3.15]], "Y": [[6.55, 1.16, 0.79], [9.25, 3.2, 1.36], [6.97, 5.05, 3.46], [5.93, 1.13, 3.94], [7.06, 8.58, 1.46], [1.39, 6.69, 10.98], [4.34, 3.96, 1.18], [9.79, 6.98, 2.83], [2.96, 4.87, 8.42], [2.99, 8.91, 8.27], [10.28, 4.55, 8.31], [9.18, 2.2, 4.83], [7.01, 4.53, 9.79], [3.94, 4.14, 4.96], [1.11, 4.73, 3.26], [5.37, 6.6, 6.94]]}}, "density": {"method": "The volume that VASP's r²SCAN+rVV10 gave after the learned potential's quench.", "known_error": "It was 4% from the measured density (root mean square) in 45 oxide glasses and dense films.", "g_per_cm3": 6.38}, "thermal_conductivity": {"method": "Calculated by the harmonic theory of Allen and Feldman, in r²SCAN+rVV10 without spin, by our plane-wave PAW DFT code. That relaxed the cell's atoms again at its volume, to 0.003 eV/Å, and found its force constants by perturbation theory, at 500 eV and Γ. They were interpolated to 4×4×4 wavevectors, with the long-ranged forces of the Born charges. A mode's diffusivity sums its couplings to the others by the heat flux, and we gave that sum's delta function a Gaussian's standard deviation of 1.1 meV, which is four spacings of the lower half of the modes. The modes have Bose–Einstein statistics, and the structure is frozen at every temperature. Anharmonicity, the long free paths of sound waves, any electrons' heat and a film's interfaces are left out.", "known_error": "It usually reads low, and it failed its check on films. For about 55 bulk oxide glasses at room temperature, it gave a median 0.8 of the measured value, and 0.65 to 1.1 for eight in ten. About a quarter of those were measured as diffusivities, which we multiplied by our own heat capacities. For 19 oxide and nitride films the median was 0.8 too, but that range was 0.5 to 1.6, and it predicted the changes between one laboratory's films no better than assuming none. In–Zn and In–Ga–Zn oxides read 0.45 to 0.75, and no oxide of Hf or Zr could be checked. Other temperatures are nearly unchecked, and the cold values can be much lower still, as Si₃N₄'s was at 100 K.", "at_300_k_w_per_m_k": 0.763, "along_x_y_and_z_at_300_k_w_per_m_k": [0.728, 0.764, 0.797], "by_temperature_w_per_m_k": {"100 K": 0.399, "150 K": 0.543, "200 K": 0.644, "250 K": 0.714, "300 K": 0.763, "400 K": 0.824, "500 K": 0.857, "600 K": 0.877}}, "dielectric_response": {"method": "Perturbation theory in r²SCAN+rVV10 by our DFT code, on a shifted 2×2×2 mesh, with the ions' part from the harmonic modes at Γ. One soft mode can dominate that part in a cell.", "known_error": "These weren't themselves checked against measurements. In 356 oxide cells both constants were a median 2% above those of a method in VASP, whose static constant erred by about 25% against measured oxides. That one was 1.6 to 1.8 times too high for five of nine films with much La or Zr, and only 0.4 to 0.6 of the four highest measured constants, those of Nb₂O₅, SrTa₂O₆, LaLuO₃ and a bismuth borate.", "electronic_dielectric_constant": 3.71, "static_dielectric_constant": 17.5, "mean_born_charges_e": {"Hf": 4.71, "Lu": 3.64, "O": -2.25, "Si": 3.33, "Y": 3.77}}, "notes_on_the_results": {"remarks": ["1 of the 6 melts showed Bragg peaks at first, and ended amorphous only when cooled again, faster."]}, "run_times": ["r²SCAN+rVV10 relaxation, perturbation theory with a field and Allen–Feldman sums in our DFT code (102 atoms): 736 s on 16 vCPUs (AMD EPYC)."]}